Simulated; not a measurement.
{"case": "Sb in place of Si at the interface of Er₃Si₅(11-21) on Si(001)", "method": "The results below are calculated by density functional theory, and not measured. Each follows the name of its functional. The learned potential PET-MAD relaxed 269 starting structures. From its lowest and displacements of the best, r²SCAN in our DFT code (PAW, 500 eV, Gaussian smearing of 0.1 eV) relaxed 28 to 0.02 eV/Å on a shifted 3×3 k-mesh, and gave the listed sites' values on 6×6. The slab has a dipole correction. Its two ends are held, at the distance that PET-MAD's relaxation or else the clean cell gave, unless r²SCAN's stress across it was over 0.3 GPa and so reset that. HSE06, also in our DFT code, ran on the whole cell at r²SCAN's structures. Its value is its difference from r²SCAN on 2×2, added to r²SCAN's. Band edges are the bulk crystal's in the same functional, placed in the cell by the potential at its atoms. For the lower density, only each region's lowest site, and any undistorted rival of a distorted one, were relaxed again by r²SCAN in a wider cell, with spin where they had it and values on 2×2. The meshes leave a change of under about 0.03 eV between the densities unresolved. Er is trivalent, with its 4f shell in the core, and PET-MAD was given Y in its place. A site has spin only where a moment is given. Nothing has spin–orbit coupling.", "check_against_measurements": "This method failed its check against measurements: r²SCAN missed 14 segregation and partition energies at silicides and germanides by 0.46 eV (root mean square), against 0.28 eV for guessing zero, though nearly all of those rest on one study each and about half weren't at equilibrium. Its shifts at the lowest site missed 22 measured changes in the effective barrier, mostly at unknown densities of dopant, by 0.26 eV, against 0.29 eV for guessing no change, and had the right sign for only 11 of the 15 that were 0.1 eV or more. No measurement tested the segregation energy from the semiconductor's interior, which site is lowest, the barriers themselves, or any value in HSE06 or at the lower density.", "numerical_checks": "In 24 cases at contacts, r²SCAN single points in VASP came within 0.08 eV of our DFT code's for one segregation energy each and any shift, and a finer k-mesh moved those by up to 0.04 eV. A longer search found no lower site for that energy but for a form of Se in Si that only a dense sheet can take. A slab thinner by a fifth moved four dopants' energies at one contact by up to 0.07 eV from the semiconductor's interior and 0.13 eV from the metal's.", "limits": "This is one ordered interface at 0 K, with one dopant atom in each cell. It has no steps, dislocations, vacancies, clusters or second phases, which can dominate a real sample, and nothing tests whether so much of the dopant would dissolve.", "interface": "Calculated figures here are r²SCAN's, unless another method is named. Er₃Si₅ (AlB₂ type with ordered vacancies, space group P-62m, with a = 6.52 and c = 4.12 Å before straining) is laid with its (11-21) face on Si(001), and its [−1 1 0 0] direction along the semiconductor's [0 1 0]. The semiconductor has r²SCAN's own lattice, and the contact is strained to fit it, by −3.7% along that direction and +3.6% across it. This orientation was picked because it fits a small cell, and needn't be the one in which a real film grows. The Si ends in a plane of 4 Si, with 1 bond between those atoms. The next plane has 2 Si, and the one over it 1 Si. At the interface, 1 Si lies off the contact's own sites, and is counted with it. The bonds from the semiconductor to the contact, up to 1.2 times the sum of the covalent radii, are 5 Si–Si of 2.31 to 2.43 Å and 4 Si–Er of 3.00 to 3.33 Å. The contact lacks 1 Si, whose site 2.0 Å over the boundary is empty. The slab has 29 Å of the semiconductor under 15 Å of the contact. The contact's far face is held on the strained crystal's sites, and is bare. Hydrogen closes every bond of the semiconductor's far face. The learned potential PET-MAD searched over where each crystal ends and how the two lie, with single atoms of Er and Si added or removed, and r²SCAN relaxed 10 of its lowest structures. The lowest of those was taken. Short anneals with that potential then found no lower arrangement of the same atoms, and in r²SCAN another is only 0.18 eV higher. Er has its 4f shell in the core, and in that search the learned potential treated it as yttrium. The search may have missed a lower structure, and kept only abrupt ones, so any mixing or further reaction of the two crystals is left out. The structure wasn't compared with a measured one.", "definitions": "The segregation energy is that of the cell with Sb on the lowest site found at the interface, less that with it on the lowest found in one side's interior, both in place of Si. It is negative where the dopant prefers the interface, which reaches from about 3.6 Å under the boundary to 3.4 Å over it. The boundary is the height at which Si, below, meets Er₃Si₅. The energies in sites count from that lowest site at the interface. Every cell is neutral and has one dopant, so in an interior too the dopants form a sheet. Its carriers can pass to the other side, 1 to 2 nm away, so that reference isn't a bulk crystal's at a set Fermi level. The shift is the doped cell's barrier for electrons less the clean cell's, from the electrostatic potential at the deep atoms of each side, so that it includes any band bending in the first 1 to 2 nm. The barrier for holes changes by as much the other way. A barrier lies between the Fermi level and a band edge of bulk Si, and is negative where the Fermi level is in that band. Sb was also tried in place of Er or as an interstitial, with DFT only where the potential put that near the lowest. Sites that replace different atoms are compared at the chemical potentials that the crystals Si and Er₃Si₅ set.", "warnings": ["HSE06 had a coarse k-mesh here, on which other contacts' shifts were up to about 0.1 eV off.", "Some of these results are doubtful; see the notes after them."], "dopant_density_in_1e14_per_cm2": 1.69, "segregation_energy_eV": {"from the interior of Si": {"r2SCAN": -1.44, "HSE06": -1.52}, "from the interior of Er₃Si₅": {"r2SCAN": -0.4, "HSE06": -0.44}}, "electron_barrier_shift_eV": {"r2SCAN": -0.37, "HSE06": -0.44}, "lowest_site_at_the_interface": {"relaxed_in": "r2SCAN", "place": "the first atomic layer of Si", "sort": "in place of Si", "height_over_the_boundary_A": -0.5, "neighbours": "3 Si at 2.58 to 2.75 Å and 2 Er at 3.23 to 3.35 Å", "replaces_atom": 97}, "partition_energy_eV": {"inside Er₃Si₅ less inside Si": {"r2SCAN": -1.04, "HSE06": -1.08}}, "barriers_eV": {"r2SCAN": {"clean": {"for electrons": 0.58, "for holes": 0.2}, "doped": {"for electrons": 0.21, "for holes": 0.57}}, "HSE06": {"clean": {"for electrons": 0.77, "for holes": 0.38}, "doped": {"for electrons": 0.33, "for holes": 0.82}}}, "at_a_lower_density_in_r2SCAN": {"dopant_density_in_1e14_per_cm2": 0.42, "segregation_energy_eV": {"from the interior of Si": -1.25, "from the interior of Er₃Si₅": -0.7}, "electron_barrier_shift_eV": -0.09, "neighbours_at_the_interface": "3 Si at 2.58 to 2.73 Å and 2 Er at 3.19 to 3.34 Å"}, "sites": [{"relaxed_in": "r2SCAN", "place": "the interior of Si", "sort": "in place of Si", "height_over_the_boundary_A": -15.6, "neighbours": "4 Si at 2.57 Å", "replaces_atom": 43, "counts_as_the_interface": false, "energy_eV": {"r2SCAN": 1.44, "HSE06": 1.52}, "raises_the_upper_ends_levels_against_the_lowers_by_eV": {"r2SCAN": 0.66}}, {"relaxed_in": "r2SCAN", "place": "the seventh atomic layer of Si", "sort": "in place of Si", "height_over_the_boundary_A": -8.7, "neighbours": "4 Si at 2.56 to 2.57 Å", "replaces_atom": 59, "counts_as_the_interface": false, "energy_eV": {"r2SCAN": 1.31}, "raises_the_upper_ends_levels_against_the_lowers_by_eV": {"r2SCAN": 0.6}}, {"relaxed_in": "r2SCAN", "place": "the third atomic layer of Si", "sort": "in place of Si", "height_over_the_boundary_A": -3.2, "neighbours": "4 Si at 2.56 to 2.60 Å", "replaces_atom": 88, "counts_as_the_interface": true, "energy_eV": {"r2SCAN": 0.94, "HSE06": 0.93}, "electron_barrier_shift_eV": {"r2SCAN": -0.61, "HSE06": -0.81}}, {"relaxed_in": "r2SCAN", "place": "the first atomic layer of Si", "sort": "in place of Si", "height_over_the_boundary_A": -0.5, "neighbours": "3 Si at 2.58 to 2.75 Å and 2 Er at 3.23 to 3.35 Å", "replaces_atom": 97, "counts_as_the_interface": true, "energy_eV": {"r2SCAN": 0.0, "HSE06": 0.0}, "electron_barrier_shift_eV": {"r2SCAN": -0.37, "HSE06": -0.44}}, {"relaxed_in": "r2SCAN", "place": "the first atomic layer of Si", "sort": "in place of Si", "height_over_the_boundary_A": -0.5, "neighbours": "3 Si at 2.60 to 2.77 Å and 2 Er at 3.10 to 3.55 Å", "replaces_atom": 97, "moved_off_that_site_A": 1.3, "largest_move_of_another_atom_A": 1.2, "counts_as_the_interface": true, "energy_eV": {"r2SCAN": 0.1}, "electron_barrier_shift_eV": {"r2SCAN": -0.39}}, {"relaxed_in": "r2SCAN", "place": "the third atomic layer of Er₃Si₅", "sort": "in place of Si", "height_over_the_boundary_A": 1.8, "neighbours": "2 Si at 2.55 to 2.64 Å and 4 Er at 2.99 to 3.20 Å", "replaces_atom": 103, "counts_as_the_interface": true, "energy_eV": {"r2SCAN": 0.06, "HSE06": 0.03}, "electron_barrier_shift_eV": {"r2SCAN": -0.02, "HSE06": -0.04}}, {"relaxed_in": "r2SCAN", "place": "the third atomic layer of Er₃Si₅", "sort": "in place of Si", "height_over_the_boundary_A": 2.2, "neighbours": "3 Si at 2.67 to 3.22 Å and 5 Er at 2.99 to 3.53 Å", "replaces_atom": 105, "counts_as_the_interface": true, "energy_eV": {"r2SCAN": 0.17}, "electron_barrier_shift_eV": {"r2SCAN": 0.01}}, {"relaxed_in": "r2SCAN", "place": "the interior of Er₃Si₅", "sort": "in place of Si", "height_over_the_boundary_A": 7.7, "neighbours": "1 Si at 2.85 Å and 6 Er at 3.06 to 3.15 Å", "replaces_atom": 120, "largest_move_of_another_atom_A": 1.1, "counts_as_the_interface": false, "energy_eV": {"r2SCAN": 0.4, "HSE06": 0.44}}, {"relaxed_in": "r2SCAN", "place": "the interior of Er₃Si₅", "sort": "in place of Si", "height_over_the_boundary_A": 9.7, "neighbours": "4 Si at 2.56 to 3.09 Å and 6 Er at 2.99 to 3.31 Å", "replaces_atom": 126, "counts_as_the_interface": false, "energy_eV": {"r2SCAN": 0.97}}], "change_in_an_electrons_potential_energy": {"about": "In r²SCAN, with the dopant on that lowest site: the median over the other atoms in slices of 4 Å, against the deep atoms of Si.", "height_over_the_boundary_A": [-29, -26, -22, -18, -14, -10, -6, -2, 2, 6, 10, 14], "eV": [0.0, 0.0, 0.0, 0.0, 0.0, 0.0, -0.01, 0.0, 0.34, 0.38, 0.37, 0.37]}, "structures": {"about": "Cartesian positions in Å, both relaxed in r²SCAN. The doped one has the lowest site at the interface, and began from PET-MAD's relaxed structure. Atoms count from 1.", "cell": [[7.6993, 0.0, 0.0], [0.0, 7.6993, 0.0], [0.0, 0.0, 58.9271]], "boundary_z": 36.98, "held_atoms": [1, 2, 9, 10, 17, 18, 25, 26, 33, 34, 35, 36, 37, 38, 39, 40, 138, 139, 140, 141, 142, 143, 144, 145], "clean": ["Si 1.615 5.769 7.873", "Si 1.963 7.694 9.159", "Si 3.884 3.845 10.519", "Si 3.847 5.770 11.878", "Si 5.772 1.921 13.239", "Si 5.775 3.846 14.600", "Si 0.000 7.695 15.962", "Si 7.700 1.922 17.323", "Si 1.615 1.920 7.874", "Si 1.963 3.845 9.159", "Si 3.884 7.695 10.518", "Si 3.847 1.920 11.879", "Si 5.772 5.770 13.239", "Si 5.775 7.695 14.600", "Si 0.000 3.846 15.962", "Si 7.700 5.770 17.324", "Si 5.465 5.769 7.873", "Si 5.813 7.694 9.159", "Si 0.034 3.845 10.518", "Si 7.697 5.770 11.878", "Si 1.922 1.921 13.239", "Si 1.925 3.846 14.600", "Si 3.850 7.695 15.961", "Si 3.850 1.921 17.321", "Si 5.465 1.920 7.873", "Si 5.813 3.845 9.159", "Si 0.034 7.695 10.518", "Si 7.697 1.920 11.878", "Si 1.922 5.770 13.239", "Si 1.925 7.695 14.600", "Si 3.850 3.846 15.961", "Si 3.849 5.771 17.322", "H 0.142 5.769 7.671", "H 2.182 5.769 6.500", "H 2.180 1.920 6.500", "H 0.142 1.920 7.673", "H 3.991 5.769 7.671", "H 6.031 5.769 6.500", "H 3.992 1.920 7.669", "H 6.032 1.920 6.500", "Si 1.926 5.771 18.685", "Si 1.926 7.697 20.045", "Si 3.851 3.846 21.412", "Si 3.851 5.774 22.771", "Si 5.779 1.920 24.134", "Si 5.778 3.849 25.491", "Si 0.004 7.696 26.875", "Si 0.005 1.936 28.227", "Si 1.942 5.762 29.595", "Si 1.930 0.005 30.935", "Si 3.871 3.848 32.411", "Si 1.926 1.922 18.684", "Si 1.927 3.846 20.047", "Si 3.851 7.697 21.408", "Si 3.851 1.920 22.774", "Si 5.780 5.773 24.130", "Si 5.784 7.694 25.497", "Si 0.003 3.852 26.855", "Si 0.005 5.763 28.237", "Si 1.948 1.926 29.573", "Si 1.977 3.831 30.963", "Si 3.859 0.021 32.294", "Si 5.774 5.771 18.684", "Si 5.774 7.697 20.044", "Si 7.699 3.846 21.405", "Si 7.699 5.772 22.763", "Si 1.921 1.921 24.130", "Si 1.921 3.850 25.484", "Si 3.849 7.692 26.841", "Si 3.848 1.921 28.188", "Si 5.757 5.768 29.574", "Si 5.757 0.011 30.903", "Si 0.003 3.819 32.230", "Si 5.774 1.922 18.683", "Si 5.773 3.846 20.046", "Si 7.699 7.697 21.404", "Si 7.699 1.921 22.766", "Si 1.921 5.775 24.126", "Si 1.918 7.696 25.493", "Si 3.846 3.850 26.839", "Si 3.845 5.770 28.204", "Si 5.756 1.938 29.559", "Si 5.740 3.846 30.945", "Si 7.675 0.009 32.251", "Si 3.876 5.853 33.714", "Si 5.837 1.866 35.117", "Si 5.760 3.864 36.368", "Si 3.871 1.869 33.757", "Si 5.871 5.785 35.003", "Si 6.613 7.634 36.326", "Si 0.004 5.749 33.540", "Si 1.863 1.847 35.014", "Si 1.833 3.895 36.179", "Si 5.948 6.898 38.513", "Si 7.677 1.924 33.620", "Si 1.863 5.878 34.959", "Si 1.401 7.690 36.438", "Si 3.659 4.083 37.575", "Er 5.676 3.975 39.400", "Er 3.044 6.722 39.163", "Er 0.394 1.217 38.985", "Si 0.079 3.909 37.706", "Si 3.244 2.158 38.978", "Si 5.222 1.135 39.633", "Si 0.239 5.863 39.315", "Er 3.417 1.698 41.843", "Er 0.677 4.452 41.851", "Er 5.841 6.790 41.637", "Si 6.653 1.963 41.486", "Si 0.972 7.603 41.480", "Si 3.501 4.554 41.106", "Si 2.927 6.532 42.212", "Si 5.469 3.890 42.260", "Er 1.055 7.014 44.403", "Er 6.006 2.046 44.413", "Er 3.428 4.463 44.232", "Si 4.252 7.311 44.085", "Si 6.288 5.265 44.103", "Si 1.043 2.055 43.442", "Si 0.550 4.080 44.739", "Si 3.055 1.566 44.741", "Er 6.353 4.620 46.962", "Er 3.604 7.373 46.951", "Er 1.033 2.058 46.776", "Si 1.843 4.913 46.637", "Si 3.888 2.868 46.625", "Si 6.413 7.422 46.098", "Si 5.851 1.713 47.321", "Si 0.705 6.878 47.324", "Er 3.966 2.242 49.485", "Er 1.215 4.995 49.491", "Er 6.364 7.386 49.315", "Si 7.196 2.516 49.227", "Si 1.490 0.526 49.229", "Si 4.027 5.053 48.665", "Si 3.459 7.031 49.893", "Si 6.005 4.482 49.894", "Er 1.565 7.548 52.061", "Er 6.525 2.588 52.061", "Er 3.952 4.975 51.882", "Si 4.786 0.121 51.748", "Si 6.797 5.809 51.748", "Si 1.627 2.650 51.205", "Si 1.063 4.636 52.427", "Si 3.613 2.085 52.427"], "doped": ["Si 1.615 5.769 7.686", "Si 1.963 7.694 8.971", "Si 3.884 3.843 10.331", "Si 3.849 5.768 11.692", "Si 5.774 1.916 13.054", "Si 5.778 3.841 14.416", "Si 0.004 7.689 15.778", "Si 7.704 1.914 17.140", "Si 1.615 1.920 7.686", "Si 1.963 3.845 8.971", "Si 3.884 7.693 10.331", "Si 3.849 1.918 11.692", "Si 5.774 5.766 13.054", "Si 5.778 7.690 14.416", "Si 0.004 3.840 15.778", "Si 7.704 5.764 17.141", "Si 5.465 5.769 7.686", "Si 5.813 7.694 8.971", "Si 0.034 3.843 10.331", "Si 7.698 5.768 11.692", "Si 1.924 1.917 13.053", "Si 1.928 3.841 14.415", "Si 3.853 7.689 15.777", "Si 3.854 1.914 17.139", "Si 5.465 1.920 7.686", "Si 5.813 3.845 8.971", "Si 0.034 7.693 10.331", "Si 7.698 1.918 11.692", "Si 1.924 5.766 13.053", "Si 1.928 7.690 14.415", "Si 3.853 3.840 15.777", "Si 3.854 5.764 17.139", "H 0.142 5.769 7.483", "H 2.182 5.769 6.313", "H 2.180 1.920 6.312", "H 0.142 1.920 7.485", "H 3.991 5.769 7.484", "H 6.031 5.769 6.313", "H 3.992 1.920 7.482", "H 6.032 1.920 6.313", "Si 1.931 5.762 18.503", "Si 1.932 7.687 19.865", "Si 3.858 3.835 21.229", "Si 3.859 5.761 22.590", "Si 5.786 1.908 23.957", "Si 5.786 3.835 25.317", "Si 0.017 7.680 26.690", "Si 0.020 1.914 28.045", "Si 1.950 5.747 29.427", "Si 1.936 -0.014 30.777", "Si 3.905 3.823 32.204", "Si 1.931 1.913 18.502", "Si 1.933 3.837 19.865", "Si 3.857 7.686 21.227", "Si 3.859 1.909 22.593", "Si 5.786 5.759 23.952", "Si 5.791 7.680 25.320", "Si 0.014 3.836 26.679", "Si 0.020 5.751 28.057", "Si 1.953 1.905 29.406", "Si 1.981 3.814 30.794", "Si 3.874 0.000 32.128", "Si 5.779 5.762 18.501", "Si 5.780 7.687 19.863", "Si 7.705 3.835 21.224", "Si 7.705 5.759 22.583", "Si 1.930 1.909 23.949", "Si 1.931 3.836 25.307", "Si 3.854 7.676 26.662", "Si 3.853 1.902 28.015", "Si 5.773 5.758 29.391", "Si 5.772 -0.007 30.736", "Si -0.005 3.798 32.055", "Si 5.779 1.913 18.500", "Si 5.780 3.837 19.863", "Si 7.705 7.686 21.224", "Si 7.705 1.911 22.587", "Si 1.930 5.759 23.945", "Si 1.928 7.681 25.308", "Si 3.853 3.835 26.668", "Si 3.852 5.758 28.031", "Si 5.770 1.909 29.372", "Si 5.760 3.824 30.737", "Si 7.682 -0.009 32.103", "Si 3.927 5.809 33.521", "Si 5.847 1.873 34.998", "Si 5.749 3.844 36.293", "Si 3.924 1.866 33.571", "Si 5.867 5.745 34.897", "Si 6.494 7.616 36.249", "Si -0.030 5.719 33.382", "Si 1.906 1.953 34.781", "Si 1.843 3.876 36.111", "Si 5.931 6.920 38.470", "Si 7.668 1.918 33.467", "Si 1.894 5.706 34.694", "Sb 1.539 7.646 36.363", "Si 3.653 4.079 37.525", "Er 5.674 3.991 39.371", "Er 3.055 6.710 39.203", "Er 0.358 1.256 39.071", "Si 0.069 3.870 37.621", "Si 3.198 2.185 38.975", "Si 5.200 1.154 39.604", "Si 0.236 5.866 39.281", "Er 3.412 1.707 41.837", "Er 0.680 4.465 41.830", "Er 5.837 6.804 41.644", "Si 6.627 1.971 41.488", "Si 0.973 7.594 41.484", "Si 3.512 4.573 41.113", "Si 2.926 6.541 42.223", "Si 5.480 3.908 42.250", "Er 1.050 7.020 44.401", "Er 5.997 2.054 44.411", "Er 3.432 4.471 44.231", "Si 4.252 7.321 44.091", "Si 6.290 5.276 44.099", "Si 1.040 2.070 43.443", "Si 0.549 4.088 44.735", "Si 3.051 1.573 44.738", "Er 6.349 4.626 46.959", "Er 3.603 7.379 46.951", "Er 1.031 2.065 46.776", "Si 1.844 4.917 46.633", "Si 3.885 2.874 46.626", "Si 6.414 7.431 46.101", "Si 5.847 1.719 47.322", "Si 0.703 6.881 47.324", "Er 3.963 2.244 49.484", "Er 1.214 4.995 49.490", "Er 6.361 7.389 49.316", "Si 7.194 2.519 49.227", "Si 1.489 0.527 49.230", "Si 4.025 5.055 48.665", "Si 3.458 7.032 49.892", "Si 6.002 4.486 49.893", "Er 1.565 7.548 52.061", "Er 6.525 2.588 52.061", "Er 3.952 4.975 51.882", "Si 4.786 0.121 51.748", "Si 6.797 5.809 51.748", "Si 1.627 2.650 51.205", "Si 1.063 4.636 52.427", "Si 3.613 2.085 52.427"]}, "notes_on_the_results": {"warnings": ["In r²SCAN a site in the third atomic layer of Er₃Si₅ is only 0.06 eV over the interface's lowest and gives a shift of −0.02 eV, so the shift hangs on which is taken.", "On some of the other sites r²SCAN's Fermi level reaches a band edge, which limits their shifts.", "In r²SCAN a site about halfway to the interior of Si differs from the like site there by −0.13 eV, so that reference depends on its depth or its neighbours.", "In r²SCAN the segregation energy from Si changes by +0.19 eV at the lower density, so the main value isn't a lone dopant's.", "In r²SCAN the segregation energy from Er₃Si₅ changes by −0.30 eV at the lower density, so the main value isn't a lone dopant's."]}, "run_times": ["r²SCAN relaxation in our DFT code, 33 runs (145 to 146 atoms): 157 to 348 s each on 16 vCPUs (AMD EPYC).", "search of the dopant's sites with the learned potential PET-MAD (145 atoms): 413 s on 16 vCPUs (Intel Xeon).", "r²SCAN single point in our DFT code, 20 runs (2 to 145 atoms): 3 to 475 s each on 16 vCPUs (AMD EPYC).", "HSE06 single point in our DFT code, 6 runs (145 atoms): 2,042 to 5,384 s each on 60 vCPUs (Intel Xeon).", "r²SCAN relaxation in our DFT code, 5 runs (580 atoms): 565 to 1,300 s each on 60 vCPUs (AMD EPYC, Intel Xeon).", "r²SCAN single point in our DFT code, 4 runs (580 atoms): 306 to 869 s each on 32 vCPUs (AMD EPYC).", "run in our DFT code that needed a larger machine (580 atoms): 1,091 s on 32 vCPUs (AMD EPYC).", "r²SCAN single point in our DFT code (580 atoms): 598 s on 60 vCPUs (Intel Xeon).", "r²SCAN band edges of a bulk crystal in our DFT code, 2 runs (2 atoms): 5 s each on 16 vCPUs (AMD EPYC).", "HSE06 band edges of a bulk crystal in our DFT code (2 atoms): 7 s on 16 vCPUs (AMD EPYC)."]}